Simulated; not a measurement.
{"formula": "ZnSb2O6", "space_group": "P4_2/mnm", "property": "point defect", "of": {"defect": "interstitial Zn"}, "method": {"name": "HSE06 supercell at one k-point, with the atoms held where r²SCAN left them after a search in PBEsol, and corrected for its size", "program": "VASP 6.6.1, with our DFT code for the band gap and the permittivities, and pydefect 0.10.1 for the correction"}, "notes": ["Charges from +2 to 0 were calculated, in a supercell of 90 atoms whose images lie 10.4 Å apart. There, at one mean-value k-point, away from Γ, VASP relaxed six defect structures with PBEsol, and then, with r²SCAN, the best at each charge that the defect held. A relaxation stops, often at its first step in the second functional, once it is predicted to gain under 4 meV more in the first or 8 meV in the second, and that gain is counted. One that runs out of steps may have up to 50 meV left. The size correction (after Kumagai and Oba) uses a static permittivity of 10.0 to 12.6 by axis.", "Only its likeliest places were calculated, so a lower one may have been missed. Only the nearest neighbours are listed, so longer bonds may be left out.", "The remaining notes are on the crystal's structure and ground state.", "The gap of an oxide of Zn, Cd, In or tetravalent Sn in r²SCAN is often half the real one."], "caution": "Some of these results are doubtful; see the notes after them.", "values": {"host_band_gap_eV": 2.77, "stable_charges": [2, 1, 0], "further_charges_may_be_stable": true, "transition_levels": [{"charges": "+2/+1", "above_valence_band_eV": 2.67, "below_conduction_band_eV": 0.1, "kind": "shallow donor"}, {"charges": "+1/0", "above_valence_band_eV": 2.74, "below_conduction_band_eV": 0.03, "kind": "shallow donor"}]}, "structure": {"cell": {"a": 4.682, "c": 9.294}, "sites": [["Zn", "2a", 0, 0, 0], ["Sb", "4e", 0, 0, 0.3322], ["O", "4f", 0.3111, 0.3111, 0], ["O", "8j", 0.3007, 0.3007, 0.3267]], "relaxed_in": "r²SCAN", "starting_structure": "a measured one from the Crystallography Open Database"}, "ground_state": {"method": "r²SCAN", "program": "our DFT code", "energy_above_hull_meV_per_atom": 0, "magnetic_order": "none"}, "notes_on_the_results": {"notes": ["VASP then ran HSE06 on two of the defect's structures and on the perfect cell, with the atoms held. Those are the states that were stable in r²SCAN or might become so, and the hybrid hasn't tested any other charge. The valence-band top is the perfect cell's highest level, moved by r²SCAN's step from its k-point to the true top, and the gap of 2.8 eV is HSE06's by our DFT code. These values leave out spin–orbit coupling, which hardly changes the ground state's gap.", "As the Fermi level rises through the gap, the defect's charge goes from +2 to +1, then 0. (+2/+1) is shallow: no deeper state of its electron was found, and a hydrogen-like model with a calculated band mass of 0.25 free-electron masses binds it by roughly 0.1 eV. (+1/0) is shallow: no deeper state of its electron was found, and a hydrogen-like model with a calculated band mass of 0.25 free-electron masses binds it by roughly 0.025 eV. No negative state was found to be stable in the gap.", "Counting from the valence-band top, the study from r²SCAN's energies, in the same gap, has (+2/+1) shallow, about 0.1 eV from the conduction-band bottom by a hydrogen-like model; (+1/0) shallow, about 0.025 eV from the conduction-band bottom by a hydrogen-like model.", "At a charge of +2, it has 6 O at 1.90 to 2.20 Å.", "In HSE06 some of the charge is in a band at a charge of +1, so that state is left out.", "No run was made at a negative charge, since the search stops where PBEsol shows no level of the defect's own for more electrons, so such a state isn't ruled out.", "These further numbers aren't settled. A state at a charge of +1 isn't counted, since some of the charge is in a band. If it is counted, then by HSE06's own states, at +2 and +1, (+2/+1) lies 0.26 eV inside the conduction band. The energy of so spread an electron depends on the cell. At its one k-point, the perfect crystal's lowest empty level lies 0.82 eV above the conduction-band bottom, and the electron gains up to 0.13 eV by exchange with itself.", "A shallow level's depth isn't the hybrid's own, since the model takes its mass and permittivity from the study in r²SCAN. HSE06 often makes so wide a gap too narrow, by a few tenths of an eV or, in the widest, by over 2 eV, so levels may lie further from one edge or both than is given, and one just inside the true gap may be missed."], "on_the_method": {"known_error": "This sort of defect wasn't checked systematically, but donors' levels deeper than 0.1 eV were 0.3 eV from measured ones on average, and anion vacancies' 0.5 eV."}}, "run_times": {"this_property": ["Our DFT code, r²SCAN single point (18 atoms, 75 k-points): 7 s on 4 vCPUs (Intel Xeon 6975P-C).", "Our DFT code, HSE06 single point with band energies (18 atoms, 75 k-points, bands at 2 k-points): 68 s on 16 vCPUs (AMD EPYC).", "Our DFT code, r²SCAN single point with band energies (18 atoms, 108 k-points, bands at 4 k-points): 11 s on 4 vCPUs (Intel Xeon Platinum 8488C).", "Our DFT code, r²SCAN DFPT Γ-point phonons, permittivity and Born charges with their ground state (18 atoms, 64 k-points, further k-points of its own for the field's response): 2.4 min on 4 vCPUs (AMD EPYC).", "pydefect, finite-size charge corrections, 7 runs: 2 to 3 s each on 4 vCPUs, summing to 18 s.", "Its runs, timed or not, include those on the perfect crystal, and the semilocal search for the defect's structures."]}}